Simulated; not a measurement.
{"material": "amorphous Al₇₀Zr₂₄Si₆ oxynitride with 50% N", "nominal_atomic_percent": {"Al": 30.17, "N": 28.45, "O": 28.45, "Si": 2.59, "Zr": 10.34}, "how_its_cells_were_made": "The learned potential PET-MAD-S 1.6 cooled 6 melts of about 101 atoms (starting temperature 3400 to 4100 K) at 76 to 89 K/ps, with its pressure corrected to DFT's, to 45% of their starting temperature, and then to 300 K in a few ps. VASP, in r²SCAN+rVV10 without spin, then relaxed each glass's atoms and volume at 0 K. Springs kept the hot anions from pairing. So fast a quench leaves more disorder than a real glass has, and the composition may really crystallise or unmix.", "cell": "Number 1 of 6. One cell's values scatter about the glass's.", "atoms_in_the_cell": {"Al": 31, "N": 29, "O": 29, "Si": 3, "Zr": 10}, "structure": {"method": "A learned potential's quench, last relaxed in r²SCAN+rVV10 by our DFT code.", "cubic_cell_side_angstrom": 10.563, "positions_angstrom": {"Al": [[4.55, 2.51, 5.1], [3.14, 9.83, 10.05], [8.93, 7.85, 3.79], [8.98, 5.28, 10.27], [3.79, 9.38, 7.56], [9.73, 2.71, 8.66], [6.77, 9.18, 6.46], [1.81, 2.87, 3.25], [2.9, 7.63, 4.97], [1.91, 1.64, 8.56], [5.84, 7.48, 3.77], [0.45, 6.4, 1.63], [3.94, 6.6, 8.16], [10.13, 3.55, 1.26], [7.33, 7.89, 1.21], [7.65, 5.99, 5.66], [8.17, 5.51, 2.61], [0.02, 10.39, 9.86], [6.7, 9.83, 9.05], [7.04, 6.51, 8.13], [4.9, 1.69, 2.2], [7.26, 1.91, 6.26], [7.67, 2.88, 3.34], [9.67, 3.35, 5.96], [3.48, 0.07, 3.67], [0.15, 4.96, 3.99], [0.13, 6.99, 5.69], [0.6, 9.71, 4.47], [5.12, 9.31, 1.22], [2.06, 1.5, 0.92], [1.76, 1.74, 5.67]], "N": [[2.48, 5.86, 9.08], [4.0, 4.85, 1.25], [9.13, 0.04, 0.36], [4.11, 5.07, 7.02], [8.15, 9.05, 2.58], [2.38, 9.17, 4.02], [3.3, 3.75, 4.5], [3.02, 1.57, 2.52], [2.73, 2.52, 10.0], [9.9, 6.44, 3.06], [7.41, 6.56, 3.98], [0.2, 5.09, 0.36], [1.6, 10.42, 0.25], [5.52, 9.59, 7.71], [7.66, 0.18, 5.73], [8.12, 1.23, 2.52], [0.14, 1.17, 8.61], [5.72, 2.43, 0.72], [8.9, 3.27, 10.34], [5.56, 2.58, 6.69], [1.64, 6.16, 5.01], [0.66, 3.12, 4.86], [0.01, 3.97, 7.62], [7.77, 6.11, 0.86], [9.92, 8.57, 5.27], [8.71, 5.98, 8.65], [9.45, 5.45, 5.78], [5.09, 10.44, 2.7], [0.12, 10.11, 2.77]], "O": [[6.82, 5.02, 6.95], [5.59, 3.84, 9.05], [0.41, 6.69, 7.43], [3.41, 1.06, 5.16], [0.19, 9.16, 8.51], [6.84, 1.06, 9.22], [1.4, 4.53, 2.69], [6.02, 8.88, 4.81], [2.05, 6.89, 2.2], [8.14, 9.48, 8.09], [2.33, 2.54, 7.1], [4.62, 0.12, 10.49], [0.42, 7.85, 0.52], [5.82, 2.12, 3.82], [9.26, 3.95, 2.8], [3.39, 7.91, 6.64], [3.11, 0.3, 8.38], [3.03, 8.42, 8.97], [7.28, 7.44, 6.65], [8.77, 2.12, 7.22], [0.67, 0.38, 5.76], [6.83, 4.21, 2.46], [5.74, 7.78, 2.04], [4.27, 6.82, 4.17], [0.73, 2.37, 1.68], [5.53, 6.63, 8.96], [8.08, 3.04, 5.06], [6.59, 9.06, 0.09], [3.48, 8.77, 0.95]], "Si": [[9.84, 5.46, 7.52], [5.47, 4.14, 7.39], [9.19, 10.4, 2.05]], "Zr": [[6.89, 10.48, 3.76], [9.55, 10.4, 7.06], [1.14, 7.51, 9.2], [2.33, 4.55, 10.53], [5.87, 4.57, 0.62], [4.88, 1.81, 9.35], [2.31, 4.54, 6.33], [3.26, 5.41, 3.1], [7.77, 1.62, 0.36], [1.67, 8.95, 1.88]]}}, "density": {"method": "The volume that VASP's r²SCAN+rVV10 gave after the learned potential's quench.", "known_error": "It was 4% from the measured density (root mean square) in 45 oxide glasses and dense films.", "g_per_cm3": 3.81}, "thermal_conductivity": {"method": "Calculated by the harmonic theory of Allen and Feldman, in r²SCAN+rVV10 without spin, by our plane-wave PAW DFT code. That relaxed the cell's atoms again at its volume, to 0.003 eV/Å, and found its force constants by perturbation theory, at 500 eV and Γ. They were interpolated to 4×4×4 wavevectors, with the long-ranged forces of the Born charges. A mode's diffusivity sums its couplings to the others by the heat flux, and we gave that sum's delta function a Gaussian's standard deviation of 1.5 meV, which is four spacings of the lower half of the modes. The modes have Bose–Einstein statistics, and the structure is frozen at every temperature. Anharmonicity, the long free paths of sound waves, any electrons' heat and a film's interfaces are left out.", "known_error": "It usually reads low, and it failed its check on films. For about 55 bulk oxide glasses at room temperature, it gave a median 0.8 of the measured value, and 0.65 to 1.1 for eight in ten. About a quarter of those were measured as diffusivities, which we multiplied by our own heat capacities. For 19 oxide and nitride films the median was 0.8 too, but that range was 0.5 to 1.6, and it predicted the changes between one laboratory's films no better than assuming none. In–Zn and In–Ga–Zn oxides read 0.45 to 0.75, and no oxide of Hf or Zr could be checked. Other temperatures are nearly unchecked, and the cold values can be much lower still, as Si₃N₄'s was at 100 K.", "at_300_k_w_per_m_k": 1.13, "along_x_y_and_z_at_300_k_w_per_m_k": [1.08, 1.12, 1.2], "by_temperature_w_per_m_k": {"100 K": 0.454, "150 K": 0.699, "200 K": 0.888, "250 K": 1.03, "300 K": 1.13, "400 K": 1.27, "500 K": 1.35, "600 K": 1.4}}, "dielectric_response": {"method": "Perturbation theory in r²SCAN+rVV10 by our DFT code, on a shifted 2×2×2 mesh, with the ions' part from the harmonic modes at Γ. One soft mode can dominate that part in a cell.", "known_error": "These weren't themselves checked against measurements. In 356 oxide cells both constants were a median 2% above those of a method in VASP, whose static constant erred by about 25% against measured oxides. That one was 1.6 to 1.8 times too high for five of nine films with much La or Zr, and only 0.4 to 0.6 of the four highest measured constants, those of Nb₂O₅, SrTa₂O₆, LaLuO₃ and a bismuth borate.", "electronic_dielectric_constant": 4.33, "static_dielectric_constant": 14.5, "mean_born_charges_e": {"Al": 2.75, "N": -2.62, "O": -2.25, "Si": 3.07, "Zr": 4.67}}, "run_times": ["r²SCAN+rVV10 relaxation, perturbation theory with a field and Allen–Feldman sums in our DFT code (102 atoms): 396 s on 16 vCPUs (AMD EPYC)."]}